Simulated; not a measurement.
{"formula": "YSn3", "space_group": "I4/mmm", "property": "electric field gradients and quadrupole couplings", "method": {"name": "r²SCAN", "program": "dft", "known_error": "In our tests on 74 crystals, 83 quadrupole couplings of various elements lay typically 10% from the measured ones, and within 25% four times in five, though small ones can be far off."}, "notes": ["The gradients are for atoms at rest. Vzz is the tensor's principal value of largest size. A site's number counts its element's sites in the structure's order.", "Spin–orbit coupling is left out, which can move the gradients at and beside Sn. In our tests it moved some heavy elements' by next to nothing, and Bi's in Bi₂Se₃ by over half.", "The remaining notes are on the crystal's structure and ground state.", "r²SCAN puts grey tin, the reference for Sn, about 0.1 eV per atom too far below white tin, the metal (against the real difference in Mehl et al., arXiv:2010.07168). So a metal's formation energy can be about 0.1 eV too high for each Sn atom, as our fit to measured intermetallics also finds, with a wide scatter. That changes its energy above the hull only where elemental Sn is a competing phase."], "caution": "Some of these results are doubtful; see the notes after them.", "values": {"sites": {"Y": {"Vzz_1e21_V_per_m2": 2.59, "asymmetry": 0.0}, "Sn1": {"Vzz_1e21_V_per_m2": 31.8, "asymmetry": 0.0, "Vzz_axis": "along c"}, "Sn2": {"Vzz_1e21_V_per_m2": -3.89, "asymmetry": 0.0, "Vzz_axis": "along c"}}}, "structure": {"cell": {"a": 4.446, "c": 10.584}, "sites": [["Y", "2a", 0, 0, 0], ["Sn", "2b", 0, 0, 0.5], ["Sn", "4d", 0, 0.5, 0.25]], "relaxed_in": "r²SCAN", "starting_structure": "a calculated one from the Alexandria database"}, "ground_state": {"method": "r²SCAN", "program": "dft", "energy_above_hull_meV_per_atom": 109, "magnetic_order": "none"}, "notes_on_the_results": {"notes": ["By Löwdin's projections, Sn1's p orbital along the axis of Vzz holds 0.62 electrons, and the two across it 0.99 each on average; Sn2's p orbital along the axis of Vzz holds 0.90 electrons, and the two across it 0.82 each on average. These counts move charge from anions to cations, so they compare only between sites with like neighbours, and to about 0.03 electron. In our tests such counts followed large changes of a gradient, but not always those of about 10%.", "At Y, a coarser mesh of k-points may change the gradient by up to a quarter, or by 0.04 × 10²¹ V/m² where it is small.", "The remaining notes are on the crystal's structure and ground state.", "Another structure of this formula, one built by analogy with a form of YGe₃, in space group Cmcm, lies 104 meV per atom below the crystal."]}, "run_times": {"this_property": ["r²SCAN single point with electric field gradients (4 atoms, 9,375 k-points): 23 s on 16 vCPUs (Intel Xeon).", "r²SCAN single point with electric field gradients (4 atoms, 3,888 k-points): 27 s on 4 vCPUs (Intel Xeon).", "r²SCAN single point (4 atoms, 2,025 k-points): 30 s on 4 vCPUs (Intel Xeon).", "Together these used 9.9 vCPU-minutes."]}}